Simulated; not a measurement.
{"formula": "GeTe", "space_group": "R3m", "property": "point defect", "of": {"defect": "interstitial C"}, "method": {"name": "r²SCAN+rVV10 supercell at one k-point, searched from several starting structures in PBEsol, corrected for its size, and set against HSE06's band edges, with the energies of the states that are stable or nearly so from a larger supercell of 100 atoms", "program": "VASP 6.6.1, with our DFT code for the band edges and the permittivity, and pydefect 0.10.1 for the correction", "known_error": "This sort of defect wasn't checked systematically, but donors' levels deeper than 0.1 eV were 0.4 eV from measured ones on average, and anion vacancies' 0.6 eV; formation energies were 0.5 eV off for Schottky and Frenkel pairs, nearly all in halides, and a like calculation of neutral oxygen vacancies was 0.8 eV off; those tests had no larger supercell. This method failed a later check on impurities in Ge, which was that check's only host with a gap under 1 eV. It missed 7 of 21 measured levels, and we allowed at most a fifth. With each missed one put at a band edge, it was off by 24% of the gap on average, and a guess of mid-gap by 23%. That leaves out 9 more, which it hadn't settled or hadn't been run for."}, "notes": ["Charges from +4 to −2 were calculated, in a supercell of 50 atoms whose images lie 10.8 Å apart. There, at one mean-value k-point, away from Γ, VASP relaxed 29 defect structures with PBEsol, and then, with r²SCAN+rVV10, the best at each charge that the defect held. A relaxation stops, often at its first step in the second functional, once it is predicted to gain under 4 meV more in the first or 8 meV in the second, and that gain is counted. One that runs out of steps may have up to 50 meV left. The size correction (after Kumagai and Oba) uses a static permittivity of 39 to 104 by axis.", "Only its likeliest places were calculated, so a lower one may have been missed. Only the nearest neighbours are listed, so longer bonds may be left out.", "The remaining notes are on the crystal's structure and ground state.", "A real form can lie above another if it is made at high pressure or temperature. DFT can also misrank two forms, as r²SCAN puts rutile above anatase, and hcp Co above bcc.", "Without spin–orbit coupling, a narrow gap in r²SCAN+rVV10 of a compound of Sb, Te, Hg or Tl can be too wide as well as too narrow."], "caution": "Some of these results are doubtful; see the notes after them.", "structure": {"cell": {"a": 4.172, "c": 10.81}, "sites": [["Ge", "3a", 0, 0, 0], ["Te", "3a", 0, 0, 0.4677]], "relaxed_in": "r²SCAN+rVV10", "starting_structure": "a calculated one from the Materials Project"}, "values": {"host_band_gap_eV": 0.73, "stable_charges": [0, -1, -2], "transition_levels": [{"charges": "0/-1", "above_valence_band_eV": 0.0, "below_conduction_band_eV": 0.72, "kind": "shallow acceptor"}, {"charges": "-1/-2", "above_valence_band_eV": 0.0, "below_conduction_band_eV": 0.72, "kind": "shallow acceptor"}], "formation_energy_with_fermi_level_at_valence_band_top_eV": {"0": 3.71, "-1": 3.71, "-2": 3.72}, "formation_energy_with_fermi_level_in_mid_gap_eV": 2.99, "growth_for_these_energies": {"favours_the_defect": "most", "chemical_potentials_from_elements_at_0_K_eV": {"C": 0.0}, "in_equilibrium_with": ["elemental C"]}}, "ground_state": {"method": "r²SCAN+rVV10", "program": "our DFT code", "energy_above_hull_meV_per_atom": 24, "magnetic_order": "none"}, "notes_on_the_results": {"notes": ["Aligned by the mean electrostatic potential, HSE06's valence-band top lies 0.09 eV below r²SCAN+rVV10's, and its conduction-band bottom 0.12 eV above r²SCAN+rVV10's, whose gap is 0.52 eV with the supercell's settings. These values leave out spin–orbit coupling, which narrows the ground state's gap by 0.08 eV. Unless it is said below, a deep level stays put while those edges move, so its depth changes by that edge's shift.", "With r²SCAN+rVV10, VASP also relaxed the states that are stable or nearly so in a larger supercell, of 100 atoms whose images lie 14.0 Å apart, and corrected them likewise. That changed their energies by −0.13 eV at 0 and −0.13 eV at −2. The results include those changes, while the structures and any other state's energy are the first cell's. Counting from the valence-band top, the first cell alone gave (0/−1) shallow, under 0.01 eV from the valence-band top by a hydrogen-like model; (−1/−2) shallow, under 0.01 eV from the valence-band top by a hydrogen-like model. A still larger cell might move the formation energy by up to as much again, either way.", "The level (0/−1) is shallow: no deeper state of its hole was found by a search that began in PBEsol, and a hydrogen-like model with a calculated band mass of 0.18 free-electron masses binds it by under 0.01 eV. The level (−1/−2) is shallow: no deeper state of its hole was found by a search that began in PBEsol, and a hydrogen-like model with a calculated band mass of 0.18 free-electron masses binds it by under 0.01 eV.", "At a charge of −2, it has 3 Ge at 2.02 to 2.05 Å and 1 Te at 2.10 Å, and one Te atom has moved 0.9 Å away from it.", "At a charge of 0 it or the atoms near it can rearrange, but the best such structure that was found misses being stable by 0.15 eV where it comes nearest: it has 3 Ge at 2.06 Å and 1 Te at 2.09 Å, and one Te atom has moved 0.9 Å away from it.", "These further numbers aren't settled. A state at a charge of −1 isn't counted, since some of the charge is in a band. If it is counted, then by r²SCAN+rVV10's own states, at +4, +3, +2, +1, 0, −1 and −2, (−1/−2) lies 0.32 eV inside the valence band. A carrier in a wide orbital is counted from its band edge there, and moves with it from r²SCAN to HSE06. The energy of so spread a hole depends on the cell. At its one k-point, the perfect crystal's highest filled level lies 0.41 eV below the valence-band top.", "With the Fermi level at the valence-band top, the formation energy is 4.80 eV at a charge of +4, 4.65 eV at +3, 4.29 eV at +2 and 4.17 eV at +1. By these runs those charges are never stable, and in a larger cell the defect may not keep them.", "This defect has settled charges or levels only in r²SCAN+rVV10, so no other functional confirms them. The defect wasn't calculated in DD-RSH-CAM.", "Across a series of dopants between the atoms in this crystal, r²SCAN+rVV10 and HSE06 agree on the trend of the levels that both give as values. Among 9 dopants, 19 pairs of those levels have the same charges and lie at least 5% of the gap apart in some functional, and both put 19 of these pairs in the same order. That leaves out any level that one of them doesn't settle, on which they may agree less. On whether a dopant can turn positive, negative, both or neither anywhere in the gap, they agree for 14 of the 17 whose stable charges both give. DD-RSH-CAM has too few of those levels to be compared.", "The remaining notes are on the crystal's structure and ground state.", "The crystal lies 24 meV per atom above another structure of this formula, one from Alexandria in space group R-3m, whose strongest bonds, judged by their lengths, form layers."]}, "run_times": {"this_property": ["Our DFT code, r²SCAN single point, 2 runs (2 atoms): 4 s (9×9×9 k-mesh) and 7 s (196 k-points) on 4 vCPUs (Intel Xeon).", "Our DFT code, r²SCAN single point with band energies, 4 runs (2 atoms): from 4 s (432 k-points, bands at 45 k-points) to 12 s (432 k-points, bands at 249 k-points) on 4 vCPUs, summing to 24 s.", "Our DFT code, HSE06 single point with band energies (2 atoms, 7×7×7 k-mesh, bands at 8 k-points): 24 s on 16 vCPUs (AMD EPYC).", "Our DFT code, r²SCAN DFPT Γ-point phonons, permittivity and Born charges with their ground state (2 atoms, 9×9×9 k-mesh, 18×18×18 k-mesh for the density and further k-points of its own for the field's response): 2.0 min on 4 vCPUs (AMD EPYC).", "pydefect, finite-size charge corrections, 30 runs: 2 to 3 s each on 4 vCPUs, summing to 66 s.", "Its runs, timed or not, include those on the perfect crystal, and any on an element, but not those behind its hull of competing phases."]}}